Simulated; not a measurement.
{"material": "amorphous Si₆₂Mg₁₇Ba₁₁Al₁₀ oxynitride with 20% N", "nominal_atomic_percent": {"Al": 3.97, "Ba": 4.37, "Mg": 6.75, "N": 12.06, "O": 48.23, "Si": 24.62}, "how_its_cells_were_made": "The learned potential PET-MAD-S 1.6 cooled 6 melts of about 100 atoms (starting temperature 3700 to 4300 K) at 80 to 94 K/ps, with its pressure corrected to DFT's, to 45% of their starting temperature, and then to 300 K in a few ps. VASP, in r²SCAN+rVV10 without spin, then relaxed each glass's atoms and volume at 0 K. Springs kept the hot anions from pairing. So fast a quench leaves more disorder than a real glass has, and the composition may really crystallise or unmix.", "cell": "Number 4 of 6. One cell's values scatter about the glass's.", "atoms_in_the_cell": {"Al": 4, "Ba": 4, "Mg": 7, "N": 12, "O": 47, "Si": 24}, "structure": {"method": "A learned potential's quench, last relaxed in r²SCAN+rVV10 by our DFT code.", "cubic_cell_side_angstrom": 11.006, "positions_angstrom": {"Al": [[8.66, 1.45, 0.95], [9.78, 10.54, 8.78], [9.87, 9.92, 0.56], [4.12, 3.3, 4.29]], "Ba": [[10.33, 4.48, 7.33], [2.83, 1.61, 8.49], [1.25, 7.5, 0.06], [6.46, 10.24, 7.34]], "Mg": [[1.86, 4.95, 4.47], [6.13, 6.76, 0.55], [6.97, 3.27, 5.51], [1.57, 7.78, 5.44], [8.72, 1.29, 6.03], [1.07, 4.34, 10.3], [8.32, 5.34, 10.02]], "N": [[9.43, 9.22, 7.41], [8.68, 9.5, 1.97], [9.81, 0.67, 10.85], [8.8, 10.41, 4.93], [2.29, 2.82, 4.29], [10.04, 7.09, 2.38], [10.57, 8.09, 5.08], [3.82, 10.11, 7.39], [9.01, 3.02, 4.61], [9.14, 1.06, 2.67], [9.62, 9.06, 9.96], [8.12, 6.65, 0.88]], "O": [[2.71, 9.16, 4.99], [8.65, 0.89, 8.15], [1.24, 2.83, 6.77], [2.58, 3.08, 1.59], [7.93, 3.07, 7.19], [1.83, 0.72, 2.53], [2.39, 7.74, 7.61], [8.38, 3.34, 9.77], [5.19, 2.11, 3.66], [0.35, 0.31, 8.75], [6.35, 1.7, 9.05], [3.26, 10.16, 1.01], [10.53, 5.3, 0.22], [0.27, 2.78, 9.62], [4.75, 4.34, 1.16], [5.29, 8.42, 0.48], [6.73, 10.91, 3.29], [1.59, 0.93, 10.94], [5.53, 6.29, 2.47], [11.0, 1.36, 4.87], [7.49, 7.57, 3.49], [0.18, 2.81, 2.7], [4.74, 10.83, 5.0], [4.95, 7.78, 8.23], [2.38, 0.67, 5.9], [1.45, 5.63, 8.86], [0.59, 9.8, 1.1], [7.29, 5.04, 4.23], [5.37, 6.56, 5.07], [6.76, 1.32, 5.56], [5.24, 10.71, 10.22], [3.02, 6.32, 1.33], [3.78, 5.54, 7.23], [3.69, 4.86, 3.57], [6.39, 5.8, 7.25], [4.52, 1.98, 0.01], [7.38, 8.03, 8.5], [5.09, 3.96, 5.68], [3.27, 8.96, 9.8], [9.37, 6.48, 8.73], [1.47, 5.82, 6.2], [6.37, 5.95, 9.8], [9.94, 5.53, 4.56], [9.05, 4.48, 2.28], [7.0, 1.31, 0.6], [1.25, 6.59, 3.75], [2.94, 3.8, 10.14]], "Si": [[8.47, 7.83, 2.12], [0.18, 1.27, 10.08], [1.75, 2.32, 2.73], [9.53, 5.78, 1.38], [1.81, 10.86, 1.15], [8.36, 10.63, 3.26], [8.86, 4.51, 3.89], [4.09, 5.51, 2.13], [10.06, 2.05, 3.66], [6.42, 6.41, 3.83], [4.33, 9.52, 10.96], [3.59, 8.71, 8.21], [2.27, 6.08, 7.58], [9.6, 9.22, 5.75], [5.85, 0.78, 4.32], [6.26, 6.86, 8.51], [3.36, 10.34, 5.77], [1.44, 1.91, 5.51], [9.06, 8.07, 8.71], [5.1, 5.49, 6.31], [3.71, 3.33, 0.42], [5.84, 1.19, 10.54], [7.86, 2.33, 8.63], [10.7, 6.91, 3.92]]}}, "density": {"method": "The volume that VASP's r²SCAN+rVV10 gave after the learned potential's quench.", "known_error": "It was 4% from the measured density (root mean square) in 45 oxide glasses and dense films.", "g_per_cm3": 3.02}, "thermal_conductivity": {"method": "Calculated by the harmonic theory of Allen and Feldman, in r²SCAN+rVV10 without spin, by our plane-wave PAW DFT code. That relaxed the cell's atoms again at its volume, to 0.003 eV/Å, and found its force constants by perturbation theory, at 500 eV and Γ. They were interpolated to 4×4×4 wavevectors, with the long-ranged forces of the Born charges. A mode's diffusivity sums its couplings to the others by the heat flux, and we gave that sum's delta function a Gaussian's standard deviation of 1.5 meV, which is four spacings of the lower half of the modes. The modes have Bose–Einstein statistics, and the structure is frozen at every temperature. Anharmonicity, the long free paths of sound waves, any electrons' heat and a film's interfaces are left out.", "known_error": "It usually reads low, and it failed its check on films. For about 55 bulk oxide glasses at room temperature, it gave a median 0.8 of the measured value, and 0.65 to 1.1 for eight in ten. About a quarter of those were measured as diffusivities, which we multiplied by our own heat capacities. For 19 oxide and nitride films the median was 0.8 too, but that range was 0.5 to 1.6, and it predicted the changes between one laboratory's films no better than assuming none. In–Zn and In–Ga–Zn oxides read 0.45 to 0.75, and no oxide of Hf or Zr could be checked. Other temperatures are nearly unchecked, and the cold values can be much lower still, as Si₃N₄'s was at 100 K.", "at_300_k_w_per_m_k": 0.889, "along_x_y_and_z_at_300_k_w_per_m_k": [0.949, 0.895, 0.823], "by_temperature_w_per_m_k": {"100 K": 0.428, "150 K": 0.607, "200 K": 0.733, "250 K": 0.823, "300 K": 0.889, "400 K": 0.978, "500 K": 1.03, "600 K": 1.07}}, "dielectric_response": {"method": "Perturbation theory in r²SCAN+rVV10 by our DFT code, on a shifted 2×2×2 mesh, with the ions' part from the harmonic modes at Γ. One soft mode can dominate that part in a cell.", "known_error": "These weren't themselves checked against measurements. In 356 oxide cells both constants were a median 2% above those of a method in VASP, whose static constant erred by about 25% against measured oxides. That one was 1.6 to 1.8 times too high for five of nine films with much La or Zr, and only 0.4 to 0.6 of the four highest measured constants, those of Nb₂O₅, SrTa₂O₆, LaLuO₃ and a bismuth borate.", "electronic_dielectric_constant": 2.75, "static_dielectric_constant": 7.6, "mean_born_charges_e": {"Al": 2.61, "Ba": 2.63, "Mg": 2.05, "N": -2.14, "O": -1.78, "Si": 3.09}}, "run_times": ["r²SCAN+rVV10 relaxation, perturbation theory with a field and Allen–Feldman sums in our DFT code (98 atoms): 405 s on 16 vCPUs (AMD EPYC)."]}